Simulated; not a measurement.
{"material": "amorphous SiO₂/largely crystalline HfO₂ with an oxide layer of 75% Ba and 25% Po", "family": "dipole layers between amorphous silica and largely crystalline hafnia", "design": {"dopant": "Ba", "codopant": "Po", "share": 25}, "added_cations_1e14_per_cm2": {"Ba": 5.44, "Po": 1.81}, "method": "Learned potentials made this structure. NEP89 quenched the two films, and PET-MAD relaxed them, and then, with every mass set to 25 u, melted the middle of the stack at 5000 K, held it at 3200 K for 4.5 ps, cooled it to 1400 K in 9 ps and then to 100 K, and relaxed it. r²SCAN at 500 eV (PAW, Γ point, dipole correction) then relaxed it for up to 12 steps, towards 0.12 eV/Å. Atoms tagged 0 stayed where the potentials put them, and those tagged 2 moved as one body. The undoped stacks' and crystalline oxides' values were calculated beforehand in the DFT code, with the same PAW files. A threshold shift is the vacuum step of a blank, which is the same stack with a layer of HfO₂, less this stack's.", "check_against_measurements": "This method missed its check: for six elements, differences between mean shifts were 0.32 V off, where 0.25 was allowed and predicting no change gives 0.44. That supports a large change's direction, and not its size. The other quantities are unchecked. No measured shift was compared for Ba. No measured shift was compared for Po.", "limits": "There is no silicon channel, gate metal or fixed charge, and the layer was put at the interface by hand. The potentials have no explicit long-range electrostatics. PET-MAD's energies favour large dipoles more than r²SCAN's do, so it probably exaggerates differences between layers. The slab's free faces can set its gap. The melt's height is fixed by an assumed volume for each oxide, which the added thickness mostly repeats.", "note": "This is one small glass. Its step scatters from glass to glass by 0.6 to 1.2 V, depending on the layer, so only the mean of many is a prediction. A state's shares are as the DFT code divides it among the atoms, and another division would give other shares.", "zero_of_the_shifts": "The blank only adds HfO₂ to HfO₂, which should shift nothing, yet its vacuum step lies 0.26 ± 0.05 V from that of the stack with no layer, for an unknown cause. So the zero of these shifts is unsure by about that much, and those from the blank were mostly more negative than the measured ones.", "threshold_shift_of_all_cells_V": {"mean": -1.208, "standard_error": 0.083, "cells": 128, "mean_from_the_stack_with_no_layer": -0.944}, "r2SCAN": {"vacuum_step_hafnia_less_silica_eV": -1.376, "slab_gap_eV": 2.849, "highest_filled_state_shares": {"Si": 0.05, "O": 0.95, "Hf": 0.0, "Ba": 0.0, "Po": 0.0}, "lowest_empty_state_shares": {"Si": 0.0, "O": 0.47, "Hf": 0.08, "Ba": 0.02, "Po": 0.43}, "threshold_shift_V": -0.224, "largest_force_left_eV_per_angstrom": 0.068, "dopants": {"Ba": {"effective_coordination_number": 5.24, "oxygen_bond_angstrom": 2.674, "share_of_its_oxygens_on_Si": 0.57, "share_of_its_oxygens_on_Hf": 0.43}, "Po": {"effective_coordination_number": 3.66, "oxygen_bond_angstrom": 2.089, "share_of_its_oxygens_on_Si": 0.0, "share_of_its_oxygens_on_Hf": 0.86}}, "Si_O_Si_bridges": 44, "oxygens_on_one_Si": 8, "O_O_bonds": 0}, "structure_from_the_learned_potentials": {"cell_angstrom": [10.5, 10.5, 30.0], "elements": "Si Si Si Si O Si O O O O O O O O Si O Si O O O O Si Si O Si O Si Si O Si O Si O O Si O O Si Si O Si O O O Si O Si O O O O O O O O Si O O O Si O O O O O O Si O O O Si O O O O Hf Hf Hf O O Hf O Hf O Hf O O Hf O O Hf Hf O O Hf Hf O O Hf Hf O O O O Hf O O Hf O Hf O O Hf O O O O O O O Hf O O O O Hf Hf O O O O O Hf Hf O O O O O O O O Hf Hf Ba O Ba Ba O O Ba O Ba O O O O Po Po O Ba O", "tags": "101101010100101010011001100100000010100100011100110111110010110101011110122222222111122111122121111111221112212121212212111211212211122212122222111111111111111111", "positions_angstrom": [[5.712, 1.275, 10.888], [0.029, 0.477, 6.417], [3.211, 2.377, 11.943], [1.292, 1.192, 10.009], [0.359, 4.674, 5.778], [9.688, 2.724, 11.062], [9.82, 3.483, 7.8], [9.468, 1.296, 11.819], [0.684, 6.24, 7.988], [7.015, 0.953, 11.754], [0.181, 1.954, 5.766], [3.672, 9.9, 8.07], [9.907, 7.779, 10.076], [10.15, 7.222, 5.789], [4.751, 3.759, 9.713], [7.643, 7.976, 5.867], [10.253, 6.394, 9.389], [6.54, 6.491, 7.665], [8.519, 3.264, 5.497], [5.464, 0.058, 9.847], [0.826, 5.644, 13.346], [5.299, 6.483, 8.677], [2.772, 0.63, 7.468], [2.848, 2.95, 13.34], [8.379, 0.116, 11.489], [7.267, 3.893, 7.72], [9.726, 9.904, 8.938], [4.795, 6.776, 13.655], [4.418, 3.445, 8.169], [9.18, 8.419, 6.294], [9.658, 9.838, 5.618], [4.358, 3.107, 6.598], [4.987, 6.878, 5.586], [2.139, 1.494, 8.696], [10.254, 5.297, 12.161], [1.559, 10.446, 6.626], [4.581, 1.479, 11.995], [0.732, 6.16, 6.358], [6.57, 6.749, 6.077], [5.201, 7.982, 9.337], [3.713, 6.039, 6.249], [9.44, 8.628, 7.913], [3.912, 6.239, 7.853], [3.517, 3.508, 10.731], [4.384, 9.415, 9.456], [4.631, 7.988, 12.541], [8.556, 4.02, 8.674], [9.779, 0.637, 7.862], [5.898, 2.691, 10.126], [8.832, 5.889, 12.554], [2.232, 6.563, 5.856], [0.372, 2.507, 10.037], [5.383, 5.299, 9.791], [8.582, 9.417, 12.479], [8.466, 3.264, 10.128], [1.84, 6.864, 13.666], [7.074, 5.351, 5.426], [8.817, 5.601, 8.997], [9.993, 3.664, 12.334], [9.993, 3.36, 6.189], [0.343, 5.459, 10.645], [2.115, 1.272, 11.386], [3.708, 4.437, 5.901], [0.551, 10.25, 9.864], [3.584, 1.677, 6.509], [3.29, 6.12, 13.861], [7.146, 3.866, 6.095], [5.901, 5.782, 13.133], [3.344, 9.295, 10.68], [8.428, 10.183, 9.91], [3.26, 8.867, 12.254], [5.812, 2.971, 5.865], [0.885, 2.813, 20.649], [0.79, 6.68, 24.521], [7.794, 6.679, 24.514], [4.293, 0.061, 23.043], [6.042, 2.725, 24.144], [7.793, 0.063, 23.045], [6.043, 4.196, 22.751], [9.545, 6.724, 22.558], [9.542, 2.725, 24.15], [7.84, 5.612, 20.96], [4.201, 9.445, 19.211], [9.982, 8.266, 18.411], [0.903, 9.484, 19.284], [6.044, 6.723, 22.558], [9.544, 4.196, 22.759], [4.207, 4.411, 19.074], [0.806, 0.262, 20.911], [7.75, 8.045, 20.088], [5.687, 6.508, 16.857], [7.793, 5.31, 23.04], [7.789, 3.873, 24.571], [4.263, 5.092, 17.112], [0.793, 5.312, 23.046], [10.211, 1.945, 17.124], [4.265, 0.29, 20.928], [9.802, 5.709, 18.763], [0.786, 4.295, 19.187], [2.62, 1.748, 20.361], [4.25, 5.528, 20.854], [9.39, 3.01, 19.147], [2.54, 1.476, 22.561], [2.542, 9.449, 22.76], [9.709, 1.57, 20.458], [10.081, 0.529, 18.654], [5.123, 8.346, 17.756], [0.791, 0.063, 23.046], [6.045, 1.473, 22.56], [6.222, 6.843, 20.489], [2.539, 6.727, 22.562], [6.164, 3.084, 18.869], [4.293, 5.311, 23.042], [5.081, 7.422, 15.132], [4.294, 6.678, 24.516], [9.422, 9.135, 15.858], [9.542, 9.447, 22.754], [4.294, 3.87, 24.569], [2.557, 0.267, 18.897], [6.044, 9.445, 22.754], [5.895, 1.553, 20.337], [7.809, 0.821, 20.714], [0.506, 3.736, 17.193], [0.792, 1.43, 24.521], [8.299, 2.402, 16.646], [9.47, 6.878, 20.343], [2.543, 2.725, 24.146], [2.479, 8.286, 18.825], [7.791, 9.121, 24.571], [0.79, 9.123, 24.572], [0.711, 8.074, 20.695], [2.432, 5.565, 18.997], [2.512, 6.906, 20.452], [2.542, 7.975, 24.148], [4.293, 9.12, 24.57], [0.793, 3.873, 24.574], [7.68, 7.242, 16.956], [7.793, 1.43, 24.52], [4.437, 8.026, 20.569], [4.292, 1.428, 24.515], [2.543, 4.197, 22.757], [9.542, 1.476, 22.564], [6.043, 7.973, 24.144], [9.542, 7.974, 24.144], [0.299, 10.103, 13.743], [1.96, 7.845, 12.365], [3.276, 9.412, 15.826], [7.5, 7.459, 11.222], [0.814, 1.136, 15.805], [4.331, 2.84, 20.567], [7.665, 9.728, 17.913], [2.609, 3.083, 18.773], [7.363, 3.975, 13.704], [1.429, 7.694, 14.983], [3.044, 9.919, 13.425], [6.79, 4.788, 16.146], [0.765, 5.555, 20.928], [7.705, 4.039, 17.872], [9.683, 7.32, 16.581], [5.988, 5.767, 18.826], [2.502, 3.894, 15.508], [5.597, 0.369, 18.786]]}, "structure_after_r2SCAN": {"cell_angstrom": [10.5, 10.5, 30.0], "elements": "Si Si Si Si O Si O O O O O O O O Si O Si O O O O Si Si O Si O Si Si O Si O Si O O Si O O Si Si O Si O O O Si O Si O O O O O O O O Si O O O Si O O O O O O Si O O O Si O O O O Hf Hf Hf O O Hf O Hf O Hf O O Hf O O Hf Hf O O Hf Hf O O Hf Hf O O O O Hf O O Hf O Hf O O Hf O O O O O O O Hf O O O O Hf Hf O O O O O Hf Hf O O O O O O O O Hf Hf Ba O Ba Ba O O Ba O Ba O O O O Po Po O Ba O", "tags": "101101010100101010011001100100000010100100011100110111110010110101011110122222222111122111122121111111221112212121212212111211212211122212122222111111111111111111", "positions_angstrom": [[5.738, 1.267, 10.867], [0.029, 0.477, 6.417], [3.232, 2.367, 11.906], [1.289, 1.189, 9.998], [0.359, 4.674, 5.778], [9.701, 2.738, 11.041], [9.82, 3.483, 7.8], [9.454, 1.332, 11.818], [0.684, 6.24, 7.988], [7.01, 0.9, 11.764], [0.181, 1.954, 5.766], [3.672, 9.9, 8.07], [9.951, 7.764, 10.071], [10.15, 7.222, 5.789], [4.771, 3.757, 9.704], [7.643, 7.976, 5.867], [10.273, 6.379, 9.377], [6.54, 6.491, 7.665], [8.519, 3.264, 5.497], [5.505, 0.074, 9.795], [1.041, 5.545, 13.284], [5.299, 6.483, 8.677], [2.772, 0.63, 7.468], [2.878, 2.944, 13.301], [8.401, 0.108, 11.511], [7.267, 3.893, 7.72], [9.726, 9.904, 8.938], [5.004, 6.716, 13.539], [4.418, 3.445, 8.169], [9.18, 8.419, 6.294], [9.658, 9.838, 5.618], [4.358, 3.107, 6.598], [4.987, 6.878, 5.586], [2.139, 1.494, 8.696], [10.402, 5.293, 12.147], [1.559, 10.446, 6.626], [4.575, 1.438, 11.945], [0.732, 6.16, 6.358], [6.57, 6.749, 6.077], [5.242, 7.993, 9.308], [3.713, 6.039, 6.249], [9.44, 8.628, 7.913], [3.912, 6.239, 7.853], [3.527, 3.491, 10.706], [4.435, 9.421, 9.42], [4.792, 7.882, 12.381], [8.556, 4.02, 8.674], [9.779, 0.637, 7.862], [5.923, 2.693, 10.125], [9.039, 5.949, 12.622], [2.232, 6.563, 5.856], [0.366, 2.499, 10.007], [5.386, 5.298, 9.789], [8.677, 9.437, 12.509], [8.468, 3.282, 10.135], [2.045, 6.761, 13.607], [7.074, 5.351, 5.426], [8.817, 5.601, 8.997], [10.069, 3.67, 12.3], [9.993, 3.36, 6.189], [0.406, 5.44, 10.604], [2.097, 1.271, 11.386], [3.708, 4.437, 5.901], [0.552, 10.247, 9.866], [3.584, 1.677, 6.509], [3.514, 6.06, 13.818], [7.146, 3.866, 6.095], [6.088, 5.688, 13.048], [3.396, 9.288, 10.64], [8.447, 10.181, 9.927], [3.411, 8.764, 12.174], [5.812, 2.971, 5.865], [1.364, 3.063, 20.438], [1.286, 6.959, 24.325], [8.289, 6.959, 24.318], [4.789, 0.34, 22.848], [6.538, 3.005, 23.948], [8.288, 0.342, 22.849], [6.538, 4.475, 22.555], [10.04, 7.004, 22.362], [10.037, 3.004, 23.955], [8.326, 5.877, 20.757], [4.688, 9.724, 18.995], [10.478, 8.475, 18.217], [1.371, 9.728, 19.09], [6.539, 7.003, 22.362], [10.039, 4.476, 22.564], [4.716, 4.644, 18.917], [1.294, 0.52, 20.714], [8.243, 8.318, 19.897], [6.157, 6.733, 16.677], [8.289, 5.59, 22.845], [8.284, 4.152, 24.375], [4.792, 5.24, 16.948], [1.288, 5.592, 22.851], [10.607, 2.193, 16.951], [4.75, 0.55, 20.727], [10.238, 5.918, 18.595], [1.28, 4.546, 19.007], [3.099, 1.992, 20.171], [4.741, 5.804, 20.668], [9.818, 3.261, 18.985], [3.035, 1.756, 22.366], [3.037, 9.728, 22.564], [10.182, 1.814, 20.27], [10.535, 0.771, 18.473], [5.556, 8.615, 17.515], [1.286, 0.342, 22.851], [6.54, 1.752, 22.365], [6.711, 7.129, 20.305], [3.034, 7.006, 22.367], [6.646, 3.363, 18.735], [4.788, 5.591, 22.846], [5.358, 7.47, 14.946], [4.79, 6.957, 24.321], [9.91, 9.306, 15.671], [10.037, 9.727, 22.559], [4.789, 4.15, 24.374], [3.031, 0.516, 18.694], [6.539, 9.724, 22.558], [6.38, 1.819, 20.158], [8.29, 1.072, 20.544], [0.942, 3.968, 17.03], [1.288, 1.71, 24.326], [8.715, 2.69, 16.488], [9.958, 7.138, 20.152], [3.038, 3.004, 23.951], [2.956, 8.535, 18.625], [8.287, 9.401, 24.376], [1.285, 9.402, 24.376], [1.206, 8.338, 20.51], [2.92, 5.815, 18.801], [3.007, 7.164, 20.249], [3.037, 8.255, 23.952], [4.789, 9.399, 24.375], [1.288, 4.152, 24.378], [8.094, 7.531, 16.793], [8.288, 1.709, 24.325], [4.936, 8.3, 20.344], [4.787, 1.708, 24.32], [3.038, 4.477, 22.562], [10.037, 1.755, 22.368], [6.538, 8.253, 23.948], [10.037, 8.253, 23.948], [0.568, 10.297, 13.547], [2.136, 7.726, 12.299], [3.496, 9.306, 15.745], [7.61, 7.425, 11.245], [1.17, 1.354, 15.638], [4.798, 3.092, 20.408], [8.134, 9.971, 17.686], [3.107, 3.322, 18.574], [7.694, 4.002, 13.778], [1.658, 7.591, 14.933], [3.22, 9.808, 13.352], [7.337, 5.092, 16.041], [1.254, 5.821, 20.726], [8.205, 4.332, 17.778], [10.093, 7.507, 16.402], [6.471, 6.038, 18.655], [3.022, 3.844, 15.525], [6.098, 0.638, 18.6]]}, "run_times": ["melt and quench of 2 cells with the learned potential PET-MAD, 64 runs (162 atoms): 1,970 to 12,846 s each on 4 vCPUs (AMD EPYC, Intel Xeon).", "r²SCAN relaxation, 128 runs (162 atoms): 371 to 2,532 s each on 16 vCPUs (AMD EPYC, Intel Xeon).", "HSE06 single point, 4 runs (162 atoms): 584 to 1,464 s each on 16 vCPUs (AMD EPYC, Intel Xeon)."]}